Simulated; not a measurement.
{"formula": "Nd2TeS2", "space_group": "P-3m1", "property": "effective masses", "method": {"name": "r²SCAN+rVV10 without spin–orbit coupling or phonons, as the bare bands' conductivity masses, averaged over each edge's carriers at 300 K", "program": "Our DFT code and BoltzTraP2 26.3.1", "known_error": "We have no test with 4f electrons in the core, and in our tests against HSE06 with spin–orbit coupling, r²SCAN's mean masses were 8% off for the electrons of 12 semiconductors and 13% off for the holes of nine, which were mostly too light."}, "notes": ["A carrier's mass is the harmonic mean over directions.", "The distance to the next band is the least at one k-point, among the states within 0.1 eV of the edge.", "Spin–orbit coupling on its heavy atoms can change the masses markedly.", "Real 4f levels, which are left out, can lie within the gap, and then take the place of a band edge.", "The remaining notes are on the crystal's structure and ground state.", "Nd is calculated as trivalent, with its 4f electrons held in the core, so their moment and levels are left out. Its PAW file is pslibrary's, regenerated with an added f projector that was set by agreement with VASP.", "The gap in r²SCAN+rVV10 is typically 20 to 30% too narrow, by our tests.", "The ground state's values with spin–orbit coupling are our DFT code's without it, plus the changes that VASP finds in r²SCAN, since our DFT code can't add it with our PAW files that hold 4f electrons in the core."], "values": {"electron_mass_mₑ": 0.56, "electron_masses_by_direction_mₑ": {"in the ab plane": 0.48, "along c": 0.81}, "electron_density_of_states_mass_mₑ": 0.89, "effective_density_of_conduction_states_at_300_K_per_cm3": 2.1e+19, "conduction_bottom_at": "K", "distance_to_the_next_conduction_band_eV": 1.28, "hole_mass_mₑ": 0.57, "hole_masses_by_direction_mₑ": {"in the ab plane": 0.66, "along c": 0.45}, "hole_density_of_states_mass_mₑ": 0.53, "effective_density_of_valence_states_at_300_K_per_cm3": 9.6e+18, "valence_top_at": "Γ", "distance_to_the_next_valence_band_eV": 0.26}, "structure": {"cell": {"a": 4.629, "c": 7.744}, "sites": [["Nd", "2d", "1/3", "2/3", 0.2662], ["Te", "1a", 0, 0, 0], ["S", "2d", "1/3", "2/3", 0.6353]], "relaxed_in": "r²SCAN+rVV10", "starting_structure": "a measured one from the Crystallography Open Database"}, "ground_state": {"method": "r²SCAN+rVV10", "program": "our DFT code", "energy_above_hull_meV_per_atom": 2, "magnetic_order_without_4f_moments": "none"}, "run_times": {"this_property": ["Our DFT code, r²SCAN+rVV10 single point with band energies, 3 runs (5 atoms, 75 k-points): from 6 s (bands at 22 k-points) to 13 s (bands at 183 k-points) on 4 vCPUs (AMD EPYC), summing to 27 s.", "Our DFT code, r²SCAN+rVV10 single point with band energies, 3 runs (5 atoms, 75 k-points): from 5 s (bands at 251 k-points) to 7 s (bands at 320 k-points) on 16 vCPUs (AMD EPYC), summing to 17 s.", "BoltzTraP2, band interpolation and Boltzmann transport (5 atoms, 5 bands, 470 irreducible k-points): 21 s on 4 vCPUs (AMD EPYC).", "Together these used 7.7 vCPU-minutes."]}}